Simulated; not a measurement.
{"formula": "La3YP4", "space_group": "Cmmm", "property": "electric field gradients and quadrupole couplings", "method": {"name": "r²SCAN+rVV10", "program": "dft", "known_error": "In our tests on 74 crystals, 83 quadrupole couplings of various elements lay typically 10% from the measured ones, and within 25% four times in five, though small ones can be far off."}, "notes": ["The gradients are for atoms at rest. Vzz is the tensor's principal value of largest size. A coupling is the size of eQVzz/h, for the isotope's tabulated quadrupole moment Q (Stone, IAEA, INDC(NDS)-0833, 2021). A site's number counts its element's sites in the structure's order."], "caution": "Some of these results are doubtful; see the notes after them.", "values": {"sites": {"La1": {"Vzz_1e21_V_per_m2": -0.18, "asymmetry": 0.45, "Vzz_axis": "along b (towards a neighbouring P)", "isotope": "139La", "quadrupole_coupling_size_MHz": 0.918, "highest_NQR_line_MHz": 0.193}, "La2": {"Vzz_1e21_V_per_m2": 0.31, "asymmetry": 0.51, "Vzz_axis": "at 29° to its shortest bond (to P)", "isotope": "139La", "quadrupole_coupling_size_MHz": 1.53, "highest_NQR_line_MHz": 0.318}, "Y": {"Vzz_1e21_V_per_m2": -0.37, "asymmetry": 0.0}, "P1": {"Vzz_1e21_V_per_m2": -0.99, "asymmetry": 0.01}, "P2": {"Vzz_1e21_V_per_m2": 0.97, "asymmetry": 0.01}}}, "structure": {"cell": {"a": 8.427, "b": 11.91, "c": 4.214}, "sites": [["La", "2a", 0, 0, 0], ["La", "4f", 0.25, 0.25, 0.5], ["Y", "2b", 0.5, 0, 0], ["P", "4h", 0.2589, 0, 0.5], ["P", "4i", 0, 0.2547, 0]], "relaxed_in": "r²SCAN+rVV10", "starting_structure": "a calculated one from the Alexandria database"}, "ground_state": {"method": "r²SCAN+rVV10", "program": "dft", "energy_above_hull_meV_per_atom": 21, "magnetic_order": "none"}, "notes_on_the_results": {"notes": ["At La2, a coarser mesh of k-points changes the gradient by 7%.", "At Y, P1 and P2, a coarser mesh of k-points may change the gradient by up to a quarter, or by 0.04 × 10²¹ V/m² where it is small.", "The remaining notes are on the crystal's structure and ground state.", "The ground state's bands, in r²SCAN+rVV10, touch or overlap only slightly, and that functional can close a real gap."]}, "run_times": {"this_property": ["r²SCAN+rVV10 single point with electric field gradients, 2 runs (8 atoms): 11 s (864 k-points) and 15 s (1,920 k-points) on 16 vCPUs (AMD EPYC)."]}}